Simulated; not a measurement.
{"formula": "TiWN2", "space_group": "P4/mmm", "property": "barrier to an atom's migration", "of": {"atom": "N", "mechanism": "vacancy", "path": "the easiest"}, "method": {"name": "a search for hops in the learned potential PET-MAD, which gave no path to be calculated in r²SCAN", "program": "UPET 0.3.1 and ASE 3.30", "known_error": "Nonmetals' vacancies in metals weren't tested against measurements, but plain r²SCAN missed 15 measured barriers of other vacancies by 0.12 eV on average."}, "notes": ["Within one search, any second potential only recalculates the energies, with no atom moved, and its figures aren't given here.", "The values leave out spin–orbit coupling."], "values": {"barrier_eV": null}, "structure": {"cell": {"a": 3.027, "c": 4.275}, "sites": [["Ti", "1a", 0, 0, 0], ["W", "1d", 0.5, 0.5, 0.5], ["N", "1b", 0, 0, 0.5], ["N", "1c", 0.5, 0.5, 0]], "relaxed_in": "r²SCAN", "starting_structure": "an ordered model of a disordered alloy, made by putting other elements into a structure from the Materials Project or the Crystallography Open Database and relaxing it with the learned potential PET-OMat"}, "ground_state": {"method": "r²SCAN", "program": "dft", "energy_above_hull_meV_per_atom": 317, "magnetic_order": "none"}, "notes_on_the_results": {"notes": ["No barrier is given, since the perfect crystal is unstable in the learned potential PET-MAD: relaxed from small random shifts, its atoms end up to 0.3 Å from their sites, and its energy falls by 109 meV per atom, which is too far for the search to follow hops between those sites. That rests on structures that the potential relaxed and DFT didn't."]}, "run_times": {"this_property": ["The learned potential PET-MAD, relaxations and nudged elastic bands for a vacancy's hops, unfinished (63 atoms): 34 s on 16 vCPUs (Intel Xeon)."]}}